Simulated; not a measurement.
{"formula": "GaMo4S8", "space_group": "F-43m", "property": "pair of antisites", "of": {"defect": "Ga and Mo on each other's sites", "charge": 0}, "method": {"name": "r²SCAN supercell, relaxed in a fixed cell", "program": "dft", "known_error": "It wasn't checked against measurement; in our tests larger cells changed it by up to 0.52 eV, and may change it by more where the two atoms aren't neighbours or leave their sites."}, "notes": ["Two nearby atoms of unlike elements, from among Ga and Mo, were exchanged in a ferromagnetic supercell of 78 atoms that repeats every 12.0 Å, and all atoms were relaxed in the fixed cell.", "Only the neutral defect was calculated, though in a crystal with a gap a charged one may cost less.", "The remaining notes are on the crystal's structure and ground state.", "r²SCAN can choose the wrong magnetic order, or give one to a crystal that really has none."], "caution": "The crystal's structure or ground state is in some doubt; see the notes after the results.", "structure": {"cell": {"a": 9.79}, "sites": [["Ga", "4a", 0, 0, 0], ["Mo", "16e", 0.3984, 0.3984, 0.3984], ["S", "16e", 0.135, 0.135, 0.135], ["S", "16e", 0.6331, 0.6331, 0.6331]], "relaxed_in": "r²SCAN", "starting_structure": "a measured one from the Crystallography Open Database"}, "values": {"energy_to_exchange_two_nearby_atoms_eV": 3.11}, "ground_state": {"method": "r²SCAN", "program": "dft", "energy_above_hull_meV_per_atom": 0, "magnetic_order": "ferromagnetic", "kind_of_order_is_decided_in_this_method": false}, "notes_on_the_results": {"notes": ["The cheapest pair is Ga–Mo (4.13 Å), whose exchange takes 3.11 eV.", "The mean distance to the atoms that were nearest to each site goes from 2.29 to 2.31 Å with Mo on Ga's site (4 S) and from 2.33 to 2.43 Å with Ga on Mo's site (3 S). The distances that shorten by 0.4 Å or more, to under 3.6 Å, are 3 S–S from 3.66 to 3.24 Å. One Ga atom moves by 0.6 Å.", "The exchanged atoms' moments: Mo +1.2 μB, against +0.2 on its own site. Each is counted in a sphere whose size follows the atom's shortest bond, so part of a change can come from that. The crystal's gap in r²SCAN is 0.21 eV, and the swap leaves 1.0 electrons in it, about 0.1 eV above the valence band.", "The swap is set against the supercell relaxed without it, which lies 0.09 eV under the undistorted crystal. A learned potential (PET-OMat) gave DFT its first guesses, and found no other low minimum by pushing the atoms around this pair, leaving aside any in which it goes back. Also relaxed: Ga–Mo (4.18 Å), 0.14 eV higher; another Ga–Mo (4.13 Å), 0.17 eV higher.", "The remaining notes are on the crystal's structure and ground state.", "The magnetic order is undecided, since the lowest states are too close to rank with confidence.", "A distortion to a lower symmetry strains the crystal by up to 0.8% and shifts atoms by up to 0.04 Å, which is averaged out in the structure that is given.", "In r²SCAN, a gap as narrow as this crystal's is often half the real one, or less."]}, "run_times": {"this_property": ["The learned potential PET-OMat, relaxations of a supercell with an antisite pair (78 atoms, 3 defect positions): 50 s on 16 vCPUs (AMD EPYC).", "r²SCAN relaxation in a fixed cell, 4 runs (78 atoms, 8 k-points, spin-polarised): from 2.2 min (9 steps) to 3.8 min (11 steps) on 16 vCPUs (AMD EPYC), summing to 12 min.", "r²SCAN single point, 10 runs (spin-polarised): from 17 s (13 atoms, 6×6×6 k-mesh) to 5.4 min (78 atoms, 36 k-points) on 16 vCPUs (AMD EPYC), summing to 21 min.", "r²SCAN single point (13 atoms, 48 k-points, spin-polarised): 17 s on 4 vCPUs (AMD EPYC).", "Together these used 8.9 vCPU-hours.", "Its runs, timed or not, include those on the perfect crystal."]}}